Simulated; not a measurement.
{"formula": "Cu2P2O7", "space_group": "C2/m", "property": "band gap", "method": {"name": "HSE06, without phonons or spin–orbit coupling", "program": "dft", "known_error": "In our tests on nine magnetic oxides of copper, HSE06's gap was always wider than the measured one, by 1.4 eV on average."}, "notes": ["Whether the gap is direct is judged in the zone of the magnetic cell, which is twice as large as the crystal's primitive cell and folds its bands.", "Excitations within a partly filled d shell can absorb light far below this gap.", "The remaining notes are on the crystal's structure and ground state.", "r²SCAN can choose the wrong magnetic order, or give one to a crystal that really has none."], "structure": {"cell": {"a": 6.947, "b": 8.122, "c": 4.576, "beta": 110.08}, "sites": [["Cu", "4g", 0, 0.3118, 0], ["P", "4i", 0.199, 0, 0.4085], ["O", "2c", 0, 0, 0.5], ["O", "4i", 0.3786, 0, 0.7224], ["O", "8j", 0.2018, 0.1551, 0.2275]], "relaxed_in": "r²SCAN", "starting_structure": "a calculated one from the Materials Project"}, "values": {"band_gap_eV": 4.24, "gap_type": "indirect", "least_direct_gap_eV": 4.34, "sizes_of_the_largest_moments_within_atomic_spheres_μB": {"Cu": 0.79}}, "ground_state": {"method": "r²SCAN", "program": "dft", "energy_above_hull_meV_per_atom": 0, "band_gap_eV": 1.59, "magnetic_order": "antiferromagnetic"}, "notes_on_the_results": {"notes": ["The remaining notes are on the crystal's structure and ground state.", "The crystal's relaxation began in space group C2 with 11 atoms in the primitive cell, and ended within 0.03 Å of the higher symmetry of space group C2/m."]}, "run_times": {"this_property": ["HSE06 single point with band energies (22 atoms, 45 k-points, bands at 10 k-points, spin-polarised): 57 s on 16 vCPUs (AMD EPYC)."]}}